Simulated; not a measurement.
{"formula": "MnPd2Zn", "space_group": "I4/mmm", "property": "electric field gradients and quadrupole couplings", "method": {"name": "r²SCAN", "program": "our DFT code", "known_error": "In our tests on 74 crystals, none a known magnet or with a U, 83 quadrupole couplings lay typically 10% from the measured ones, but small ones can be far off, and in four salts with nearly degenerate d orbitals Fe's Mössbauer splittings were mostly 1.6 to 3 times too large."}, "notes": ["The gradients are for atoms at rest. Vzz is the tensor's principal value of largest size. A coupling is the size of eQVzz/h, for the isotope's tabulated quadrupole moment Q (Stone, IAEA, INDC(NDS)-0833, 2021).", "The gradient at Pd is what is left of large parts that cancel. In our repeats of gradients over 0.3 × 10²¹ V/m² that passed our other checks, our DFT code's and VASP's sizes differed by over a quarter at 3 of 36 sites of Pd and 12 of 55 of Pt.", "The gradients are those of the magnetic state, whose order, uneven filling of the orbitals or slight distortion can give a site a gradient or an asymmetry that the structure's symmetry forbids. Where it makes a site's atoms differ, the largest is given. An NQR line leaves out the hyperfine field of that order, which would split it.", "The remaining notes are on the crystal's structure and ground state.", "r²SCAN can give a metal moments that are too large, or that the real one lacks, and can choose the wrong order."], "caution": "Some of these results are doubtful; see the notes after them.", "structure": {"cell": {"a": 4.063, "c": 6.955}, "sites": [["Mn", "2a", 0, 0, 0], ["Pd", "4d", 0, 0.5, 0.25], ["Zn", "2b", 0, 0, 0.5]], "relaxed_in": "r²SCAN", "starting_structure": "a calculated one from the Materials Project"}, "values": {"sites": {"Mn": {"Vzz_1e21_V_per_m2": -1.52, "asymmetry": 0.0, "Vzz_axis": "along c", "isotope": "55Mn", "quadrupole_coupling_size_MHz": 12.1, "highest_NQR_line_MHz": 3.64}, "Pd": {"Vzz_1e21_V_per_m2": 4.81, "asymmetry": 0.0, "isotope": "105Pd", "quadrupole_coupling_size_MHz": 76.7, "highest_NQR_line_MHz": 23.0}, "Zn": {"Vzz_1e21_V_per_m2": -1.26, "asymmetry": 0.0, "isotope": "67Zn", "quadrupole_coupling_size_MHz": 3.72, "highest_NQR_line_MHz": 1.12}}}, "ground_state": {"method": "r²SCAN", "program": "our DFT code", "energy_above_hull_meV_per_atom": 4, "magnetic_order": "antiferromagnetic"}, "notes_on_the_results": {"notes": ["By Löwdin's projections, Mn's d orbitals hold 5.47 electrons, and dxy + dx²−y² − (dxz + dyz)/2 − dz² is −0.01, with z along the axis of Vzz. These counts move charge from anions to cations, so they compare only between sites with like neighbours, and to about 0.03 electron. A positive imbalance makes Vzz more positive, but uneven p orbitals, which aren't counted, often outweigh it.", "At Pd and Zn, a coarser mesh of k-points may change the gradient by up to a quarter, or by 0.04 × 10²¹ V/m² where it is small.", "The remaining notes are on the crystal's structure and ground state.", "The crystal's relaxation began in space group Fm-3m with 4 atoms in the primitive cell, and didn't keep that symmetry.", "Against the structure on which the magnetic orders were first compared, the lowest one's relaxation strains the crystal by up to 12.5%."]}, "run_times": {"this_property": ["Our DFT code, r²SCAN single point with electric field gradients, 2 runs (8 atoms, spin-polarised): 24 s (1,536 k-points) and 29 s (3,468 k-points) on 16 vCPUs (Intel Xeon).", "Our DFT code, r²SCAN single point (8 atoms, 2,048 k-points, spin-polarised): 50 s on 16 vCPUs (Intel Xeon).", "Together these used 27 vCPU-minutes."]}}